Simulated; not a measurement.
{"material": "amorphous SiO₂/largely crystalline HfO₂ with an oxide layer of 75% Dy and 25% Sn", "family": "dipole layers between amorphous silica and largely crystalline hafnia", "design": {"dopant": "Dy", "codopant": "Sn", "share": 25}, "added_cations_1e14_per_cm2": {"Dy": 5.44, "Sn": 1.81}, "method": "Learned potentials made this structure. NEP89 quenched the two films, and PET-MAD relaxed them, and then, with every mass set to 25 u, melted the middle of the stack at 5000 K, held it at 3200 K for 4.5 ps, cooled it to 1400 K in 9 ps and then to 100 K, and relaxed it. r²SCAN in our DFT code at 500 eV (PAW, Γ point, dipole correction) then relaxed it for up to 12 steps, towards 0.12 eV/Å. Atoms tagged 0 stayed where the potentials put them, and those tagged 2 moved as one body. The undoped stacks' and crystalline oxides' values were calculated beforehand in our DFT code, with the same PAW files. A threshold shift is the vacuum step of a blank, which is the same stack with a layer of HfO₂, less this stack's. The learned potential is poor for open 4f shells, so it melted Y in place of Dy, and only the DFT relaxation tells the two apart. There Dy is trivalent, with its 4f electrons held in the core, so their levels are left out of the gap.", "check_against_measurements": "This method missed its check: for six elements, differences between mean shifts were 0.32 V off, where 0.25 was allowed and predicting no change gives 0.44. That supports a large change's direction, and not its size. The other quantities are unchecked. Measured with Dy alone, in other stacks: about −0.25 V from a 1 nm cap, of which an unknown share reached the interface (Van Elshocht et al., Journal of Vacuum Science and Technology B 27, 209, 2009). No measured shift was compared for Sn.", "limits": "There is no silicon channel, gate metal or fixed charge, and the layer was put at the interface by hand. The potentials have no explicit long-range electrostatics. PET-MAD's energies favour large dipoles more than r²SCAN's do, so it probably exaggerates differences between layers. The slab's free faces can set its gap. The melt's height is fixed by an assumed volume for each oxide, which the added thickness mostly repeats.", "note": "This is one small glass. Its step scatters from glass to glass by 0.6 to 1.2 V, depending on the layer, so only the mean of many is a prediction. A state's shares are as our DFT code divides it among the atoms, and another division would give other shares.", "caution": "Some of these results are doubtful; see the notes after them.", "zero_of_the_shifts": "The blank only adds HfO₂ to HfO₂, which should shift nothing, yet its vacuum step lies 0.26 ± 0.05 V from that of the stack with no layer, for an unknown cause. So the zero of these shifts is unsure by about that much, and those from the blank were mostly more negative than the measured ones. This layer's mean shift is negative from the blank and positive from the stack with no layer, so the calculation doesn't show which way it moves a threshold.", "threshold_shift_of_all_cells_V": {"mean": -0.245, "standard_error": 0.073, "cells": 123, "mean_from_the_stack_with_no_layer": 0.01}, "r2SCAN": {"vacuum_step_hafnia_less_silica_eV": -0.418, "slab_gap_eV": 3.499, "highest_filled_state_shares": {"Si": 0.0, "O": 0.95, "Hf": 0.02, "Sn": 0.01, "Dy": 0.02}, "lowest_empty_state_shares": {"Si": 0.04, "O": 0.6, "Hf": 0.09, "Sn": 0.19, "Dy": 0.08}, "threshold_shift_V": -1.182, "largest_force_left_eV_per_angstrom": 0.167, "dopants": {"Dy": {"effective_coordination_number": 5.11, "oxygen_bond_angstrom": 2.246, "share_of_its_oxygens_on_Si": 0.23, "share_of_its_oxygens_on_Hf": 0.73}, "Sn": {"effective_coordination_number": 5.22, "oxygen_bond_angstrom": 2.049, "share_of_its_oxygens_on_Si": 0.18, "share_of_its_oxygens_on_Hf": 0.64}}, "Si_O_Si_bridges": 44, "oxygens_on_one_Si": 8, "O_O_bonds": 0}, "structure_from_the_learned_potentials": {"cell_angstrom": [10.5, 10.5, 29.0], "elements": "Si Si Si Si O Si O O O O O O O O Si O Si O O O O Si Si O Si O Si Si O Si O Si O O Si O O Si Si O Si O O O Si O Si O O O O O O O O Si O O O Si O O O O O O Si O O O Si O O O O Hf Hf Hf O O Hf O Hf O Hf O O Hf O O Hf Hf O O Hf Hf O O Hf Hf O O O O Hf O O Hf O Hf O O Hf O O O O O O O Hf O O O O Hf Hf O O O O O Hf Hf O O O O O O O O Hf Hf Sn Dy Dy O Dy Dy O O Dy O O O Sn O Dy O O O O O O", "tags": "101101010100101010011001100100000010100100011100110111110010110101011110122222222111122111122121111111221112212121212212111211212211122212122222111111111111111111111", "positions_angstrom": [[5.543, 9.846, 12.758], [0.029, 0.477, 6.173], [4.407, 1.113, 10.863], [1.497, 0.932, 9.803], [0.359, 4.674, 5.533], [10.122, 3.326, 10.635], [9.82, 3.483, 7.556], [9.032, 0.692, 12.273], [0.684, 6.24, 7.743], [6.897, 9.532, 11.881], [0.181, 1.954, 5.521], [3.672, 9.9, 7.825], [0.086, 7.129, 10.215], [10.15, 7.222, 5.544], [4.495, 3.874, 9.529], [7.643, 7.976, 5.622], [10.394, 5.912, 9.132], [6.54, 6.491, 7.42], [8.519, 3.264, 5.253], [4.991, 10.418, 9.936], [1.525, 8.475, 12.135], [5.299, 6.483, 8.432], [2.772, 0.63, 7.223], [4.853, 4.521, 12.851], [8.413, 9.957, 11.476], [7.267, 3.893, 7.475], [9.726, 9.904, 8.694], [3.512, 4.958, 12.125], [4.418, 3.445, 7.924], [9.18, 8.419, 6.049], [9.658, 9.838, 5.373], [4.358, 3.107, 6.354], [4.987, 6.878, 5.342], [2.139, 1.494, 8.451], [9.798, 6.298, 14.401], [1.559, 10.446, 6.381], [4.25, 8.895, 12.408], [0.732, 6.16, 6.113], [6.57, 6.749, 5.832], [5.297, 7.99, 9.017], [3.713, 6.039, 6.004], [9.44, 8.628, 7.668], [3.912, 6.239, 7.608], [4.98, 2.48, 10.233], [4.257, 9.208, 9.17], [3.312, 6.553, 11.807], [8.556, 4.02, 8.43], [9.779, 0.637, 7.617], [4.997, 0.851, 12.347], [9.617, 4.74, 14.57], [2.232, 6.563, 5.612], [0.412, 1.929, 10.381], [5.42, 5.244, 9.49], [9.498, 8.794, 11.991], [8.662, 3.245, 9.861], [0.108, 7.651, 11.743], [7.074, 5.351, 5.182], [8.817, 5.601, 8.753], [10.147, 3.448, 12.216], [9.993, 3.36, 5.944], [0.41, 4.58, 9.922], [2.732, 0.882, 10.904], [3.708, 4.437, 5.656], [0.679, 10.029, 9.508], [3.584, 1.677, 6.265], [2.291, 4.707, 13.252], [7.146, 3.866, 5.85], [3.307, 4.281, 10.605], [3.059, 8.586, 10.07], [8.573, 9.978, 9.833], [3.089, 8.11, 11.619], [5.812, 2.971, 5.62], [0.637, 2.915, 19.832], [0.686, 6.734, 23.765], [7.689, 6.734, 23.758], [4.189, 0.115, 22.288], [5.938, 2.78, 23.388], [7.688, 0.117, 22.289], [5.938, 4.25, 21.996], [9.44, 6.778, 21.803], [9.437, 2.779, 23.395], [9.502, 0.445, 18.301], [4.044, 9.742, 18.326], [7.676, 2.958, 20.1], [0.713, 9.759, 18.623], [5.939, 6.778, 21.802], [9.439, 4.25, 22.004], [4.231, 4.408, 18.446], [4.134, 8.213, 19.858], [4.13, 5.668, 20.127], [7.783, 9.782, 18.449], [7.689, 5.365, 22.285], [7.684, 3.927, 23.815], [0.708, 5.702, 20.052], [0.689, 5.367, 22.291], [6.105, 0.424, 15.897], [4.225, 2.953, 19.943], [9.667, 8.485, 17.862], [0.706, 3.68, 13.896], [2.403, 1.896, 19.733], [1.338, 3.992, 15.876], [2.544, 3.198, 18.151], [2.435, 1.53, 21.806], [2.437, 9.503, 22.004], [9.359, 1.952, 19.702], [0.784, 0.4, 20.233], [4.196, 0.31, 16.491], [0.686, 0.117, 22.291], [5.94, 1.527, 21.805], [5.881, 7.172, 19.707], [2.434, 6.781, 21.807], [6.002, 3.419, 18.218], [4.188, 5.366, 22.286], [7.736, 8.189, 19.696], [4.19, 6.732, 23.761], [6.249, 2.107, 15.102], [9.437, 9.502, 21.999], [4.189, 3.925, 23.814], [4.173, 0.412, 19.962], [5.939, 9.499, 21.998], [6.038, 1.929, 19.702], [7.652, 0.396, 20.175], [7.648, 5.678, 20.052], [0.688, 1.484, 23.766], [9.317, 5.863, 18.039], [9.461, 6.98, 19.666], [2.438, 2.779, 23.391], [2.17, 0.666, 18.065], [7.687, 9.176, 23.816], [0.685, 9.177, 23.816], [9.182, 3.22, 18.045], [1.416, 1.833, 14.201], [2.422, 7.049, 19.628], [2.437, 8.029, 23.392], [4.189, 9.174, 23.815], [0.688, 3.927, 23.818], [0.66, 8.211, 19.929], [7.688, 1.484, 23.765], [2.594, 5.854, 17.932], [4.187, 1.483, 23.76], [2.438, 4.252, 22.002], [9.438, 1.53, 21.809], [5.938, 8.028, 23.388], [9.437, 8.028, 23.389], [9.56, 8.606, 15.859], [0.574, 4.396, 18.122], [5.745, 4.19, 14.851], [4.033, 3.946, 16.214], [6.394, 7.179, 16.196], [2.727, 5.785, 15.684], [6.376, 0.737, 18.0], [5.865, 9.68, 14.314], [2.685, 2.124, 16.216], [0.123, 9.947, 15.011], [10.307, 6.516, 12.838], [7.195, 5.128, 16.231], [7.672, 4.574, 18.156], [4.73, 6.421, 15.225], [0.449, 0.203, 13.101], [2.382, 8.599, 18.072], [5.814, 8.672, 17.968], [7.74, 9.506, 16.328], [8.49, 7.25, 14.798], [0.447, 6.986, 15.383], [5.736, 6.023, 18.11]]}, "structure_after_r2SCAN": {"cell_angstrom": [10.5, 10.5, 29.0], "elements": "Si Si Si Si O Si O O O O O O O O Si O Si O O O O Si Si O Si O Si Si O Si O Si O O Si O O Si Si O Si O O O Si O Si O O O O O O O O Si O O O Si O O O O O O Si O O O Si O O O O Hf Hf Hf O O Hf O Hf O Hf O O Hf O O Hf Hf O O Hf Hf O O Hf Hf O O O O Hf O O Hf O Hf O O Hf O O O O O O O Hf O O O O Hf Hf O O O O O Hf Hf O O O O O O O O Hf Hf Sn Dy Dy O Dy Dy O O Dy O O O Sn O Dy O O O O O O", "tags": "101101010100101010011001100100000010100100011100110111110010110101011110122222222111122111122121111111221112212121212212111211212211122212122222111111111111111111111", "positions_angstrom": [[5.507, 9.793, 12.678], [0.029, 0.477, 6.173], [4.45, 1.146, 10.831], [1.524, 0.945, 9.818], [0.359, 4.674, 5.533], [10.053, 3.321, 10.632], [9.82, 3.483, 7.556], [8.578, 0.83, 12.144], [0.684, 6.24, 7.743], [6.841, 9.349, 11.813], [0.181, 1.954, 5.521], [3.672, 9.9, 7.825], [0.027, 7.226, 10.125], [10.15, 7.222, 5.544], [4.5, 3.882, 9.496], [7.643, 7.976, 5.622], [10.377, 5.944, 9.133], [6.54, 6.491, 7.42], [8.519, 3.264, 5.253], [5.035, 10.466, 9.882], [1.571, 8.258, 12.089], [5.299, 6.483, 8.432], [2.772, 0.63, 7.223], [4.656, 4.512, 12.662], [8.29, 9.967, 11.392], [7.267, 3.893, 7.475], [9.726, 9.904, 8.694], [3.409, 5.059, 11.866], [4.418, 3.445, 7.924], [9.18, 8.419, 6.049], [9.658, 9.838, 5.373], [4.358, 3.107, 6.354], [4.987, 6.878, 5.342], [2.139, 1.494, 8.451], [9.501, 6.654, 14.239], [1.559, 10.446, 6.381], [4.194, 8.9, 12.341], [0.732, 6.16, 6.113], [6.57, 6.749, 5.832], [5.281, 7.991, 9.024], [3.713, 6.039, 6.004], [9.44, 8.628, 7.668], [3.912, 6.239, 7.608], [5.015, 2.531, 10.244], [4.282, 9.243, 9.156], [3.541, 6.598, 11.365], [8.556, 4.02, 8.43], [9.779, 0.637, 7.617], [5.05, 0.829, 12.294], [9.32, 5.094, 14.454], [2.232, 6.563, 5.612], [0.438, 1.94, 10.469], [5.449, 5.234, 9.474], [9.611, 9.059, 11.885], [8.634, 3.2, 9.825], [0.075, 7.773, 11.655], [7.074, 5.351, 5.182], [8.817, 5.601, 8.753], [9.924, 3.334, 12.219], [9.993, 3.36, 5.944], [0.336, 4.619, 10.001], [2.776, 0.942, 10.883], [3.708, 4.437, 5.656], [0.656, 10.073, 9.53], [3.584, 1.677, 6.265], [2.08, 5.095, 12.848], [7.146, 3.866, 5.85], [3.2, 4.271, 10.406], [3.012, 8.738, 10.006], [8.511, 9.973, 9.758], [3.09, 8.107, 11.49], [5.812, 2.971, 5.62], [0.527, 3.562, 19.398], [0.552, 7.403, 23.301], [7.555, 7.403, 23.294], [4.055, 0.784, 21.823], [5.804, 3.449, 22.924], [7.554, 0.786, 21.825], [5.804, 4.919, 21.531], [9.306, 7.448, 21.338], [9.303, 3.448, 22.93], [9.399, 1.042, 17.852], [3.91, 10.355, 17.894], [7.582, 3.628, 19.548], [0.604, 10.374, 18.167], [5.806, 7.447, 21.338], [9.305, 4.92, 21.54], [4.109, 5.044, 18.024], [4.01, 8.866, 19.407], [3.983, 6.314, 19.692], [7.674, 10.405, 18.028], [7.555, 6.034, 21.82], [7.55, 4.596, 23.351], [0.597, 6.361, 19.599], [0.555, 6.036, 21.826], [6.014, 0.887, 15.51], [4.119, 3.594, 19.52], [9.554, 9.058, 17.474], [0.514, 4.225, 13.723], [2.293, 2.529, 19.294], [1.254, 4.636, 15.539], [2.434, 3.812, 17.731], [2.301, 2.2, 21.341], [2.303, 10.172, 21.54], [9.282, 2.561, 19.228], [0.656, 1.053, 19.758], [4.079, 0.87, 16.028], [0.552, 0.786, 21.826], [5.806, 2.196, 21.34], [5.745, 7.801, 19.228], [2.3, 7.45, 21.342], [5.871, 4.047, 17.751], [4.054, 6.035, 21.822], [7.606, 8.826, 19.262], [4.056, 7.401, 23.296], [6.228, 2.543, 14.695], [9.303, 10.171, 21.534], [4.055, 4.594, 23.349], [4.066, 1.062, 19.502], [5.805, 10.168, 21.534], [5.911, 2.564, 19.237], [7.531, 1.069, 19.712], [7.465, 6.327, 19.56], [0.554, 2.154, 23.301], [9.218, 6.448, 17.638], [9.354, 7.633, 19.208], [2.304, 3.448, 22.926], [2.088, 1.269, 17.63], [7.553, 9.845, 23.351], [0.551, 9.846, 23.352], [9.137, 3.79, 17.555], [1.226, 2.404, 14.073], [2.302, 7.687, 19.181], [2.303, 8.699, 22.928], [4.055, 9.843, 23.35], [0.554, 4.596, 23.354], [0.553, 8.87, 19.499], [7.554, 2.153, 23.3], [2.474, 6.471, 17.486], [4.053, 2.152, 23.295], [2.304, 4.921, 21.537], [9.304, 2.199, 21.344], [5.805, 8.697, 22.924], [9.303, 8.697, 22.924], [9.438, 9.1, 15.477], [0.489, 5.029, 17.715], [5.706, 4.629, 14.588], [3.923, 4.514, 15.824], [6.198, 7.766, 15.736], [2.665, 6.35, 15.28], [6.254, 1.351, 17.541], [5.781, 9.722, 14.248], [2.622, 2.668, 15.846], [0.075, 10.416, 14.703], [10.043, 6.627, 12.654], [7.08, 5.741, 15.921], [7.618, 5.112, 17.784], [4.65, 6.86, 14.693], [0.078, 0.969, 12.893], [2.265, 9.2, 17.613], [5.705, 9.317, 17.5], [7.735, 10.152, 15.925], [8.281, 7.745, 14.472], [0.203, 7.411, 15.087], [5.428, 6.705, 17.628]]}, "notes_on_the_results": {"known_limit": "Where our DFT code holds a lanthanide's 4f shell in the core, it uses pslibrary's PAW files with an added f projector. That projector was set by agreement with VASP, so a repeat in VASP isn't wholly independent. "}, "run_times": ["melt and quench of 2 cells with the learned potential PET-MAD, 64 runs (165 atoms): 2,145 to 5,283 s each on 4 vCPUs (AMD EPYC, Intel Xeon).", "r²SCAN relaxation in our DFT code, 126 runs (165 atoms): 118 to 1,327 s each on 16 vCPUs (AMD EPYC, Intel Xeon).", "HSE06 single point in our DFT code, 4 runs (165 atoms): 868 to 1,175 s each on 16 vCPUs (AMD EPYC, Intel Xeon)."]}